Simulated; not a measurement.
{"formula": "Cs2NaCdF6", "space_group": "Fm-3m", "property": "orbital make-up of the electronic states", "method": {"name": "r²SCAN, with Löwdin's projections of the states", "program": "our DFT code", "known_error": "In our tests on 61 crystals, our DFT code and VASP agreed within 0.05 eV on a centre and 1 point on a share nine times in ten, but another choice of orbitals often changes a share by 10 to 60% of itself, and typically moves a centre by 0.1 eV, or by 0.3 for an early metal's d and 0.7 for a metal's p."}, "notes": ["Our DFT code projects the states on free atoms' orbitals, made orthogonal by Löwdin's method, and our own script averages over energy, so counts and shares are approximate.", "A shell's centre is the mean energy of the middle 80% of its filled states, over all its element's atoms, and its marks are the means around their 10% and 90% points. Its count includes its share of the bonds, so a formally empty shell has one too.", "What a shell has below the lowest energy that is counted, as in the 2s bands of N, O and F, is left out, so its count can be short.", "In our tests against measurement (in arXiv:1505.05245 and arXiv:2007.11150), r²SCAN put the d states of Zn and Cd 1.6 to 3.2 eV too high.", "Energies are from the Fermi level, and states are counted down to −12 eV, or −17 for Cs 5p and Cd 4d. A shell may have gaps between its marks, so its centre is a mean and needn't be a level. Weight in a distant band can pull a mark far out, and the centre too.", "Densities of states are of both spins, and are converged to about 5%, except beside narrow peaks and in dips. Those at the Fermi level are averaged over about 0.1 eV, so beside a steep edge they take in its tail.", "The empty d shell of Cs isn't projected on, though those of Ca, Sr and Ba are. So the other atoms' figures take in part of that weight, and can read up to about a fifth higher than they would beside one of those three.", "The rest of the states lies in shells that aren't named, such as most elements' outer s, or in no orbital, as between the atoms. Most metals' empty p shells aren't projected on, so their neighbours' counts and shares take in part of that weight.", "These states are calculated without spin–orbit coupling, which would split Cs 5p.", "The remaining notes are on the crystal's structure and ground state.", "Without a U, r²SCAN can turn an insulating oxide or halide with moments into a metal.", "r²SCAN can give a metal moments that are too large, or that the real one lacks, and can choose the wrong order."], "caution": "The crystal's structure or ground state is in some doubt; see the notes after the results.", "values": {"filled_shells": {"Cs 5p": {"electrons_per_atom": 5.9, "centre_eV": -4.67, "lower_mark_eV": -5.0, "upper_mark_eV": -3.3}, "Cd 4d": {"electrons_per_atom": 9.7, "centre_eV": -5.73, "lower_mark_eV": -6.2, "upper_mark_eV": -3.2}, "F 2p": {"electrons_per_atom": 5.7, "centre_eV": -1.45, "lower_mark_eV": -3.4, "upper_mark_eV": -0.8}}, "states_at_the_fermi_level_per_eV_per_atom": 0.64, "mean_states_per_eV_per_atom_in_ranges_from_the_fermi_level": {"−1.5 to 0 eV": 1.67, "−0.3 to 0 eV": 0.31, "0 to 0.3 eV": 0.33, "0 to 1.5 eV": 0.067}, "shares_at_the_fermi_level_percent": {"F 2p": 82, "Cd 4d": 17, "the rest": 1}, "states_at_the_fermi_level_per_eV_per_atom_of_its_element": {"Cd 4d": 1.1, "F 2p": 0.86}}, "structure": {"cell": {"a": 8.916}, "sites": [["Cs", "8c", 0.25, 0.25, 0.25], ["Na", "4a", 0, 0, 0], ["Cd", "4b", 0.5, 0.5, 0.5], ["F", "24e", 0.2591, 0, 0]], "relaxed_in": "r²SCAN", "starting_structure": "a calculated one from the Alexandria database"}, "ground_state": {"method": "r²SCAN", "program": "our DFT code", "energy_above_hull_meV_per_atom": 4, "magnetic_order": "ferromagnetic"}, "notes_on_the_results": {"notes": ["Within 1.5 eV of the Fermi level the density of states, per eV and atom and averaged over about 0.1 eV, is highest (4.01) at −1.10 eV. It stays above half of that from −1.48 to −0.88 eV. Within 1.5 eV of the Fermi level it is lowest (0.000) at the upper end of that range.", "The remaining notes are on the crystal's structure and ground state.", "The Cd ions lie on a symmetry axis and, by a rough count from the net moment, may have their d level partly filled. Uniform strains that split it led to no clearly lower state, but no run started from a Jahn–Teller distortion that alternates from ion to ion. So r²SCAN could have missed a gap that needs such a distortion, or an order of the orbitals or charges."]}, "run_times": {"this_property": ["Our DFT code, r²SCAN single point with density of states (10 atoms, 7×7×7 k-mesh, 13×13×13 k-mesh for the density of states, spin-polarised): 11 s on 16 vCPUs (AMD EPYC)."]}}